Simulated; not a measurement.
{"formula": "CdAl4O7", "space_group": "C2/c", "property": "Bader charges", "method": {"name": "r²SCAN, with Bader's analysis of the density", "program": "our DFT code", "known_error": "In our tests on over 100 crystals, our DFT code's and VASP's mean charges of an element differed by 0.01 e in the median, and by about 0.3 e at most, in perchlorates, where our DFT code's match a calculation with all the electrons."}, "notes": ["Sites are numbered by element in the order of the structure's list, and are given only where an element's atoms differ by 0.05 e or more.", "A Bader charge is not an oxidation state: in a salt it's usually smaller, and in an alloy it also counts how the atoms share the space.", "Our own script averages the atoms' charges, and gives any maximum of the density on a bond between two like atoms of a non-metal or metalloid to those atoms.", "The remaining notes are on the crystal's structure and ground state.", "The gap in r²SCAN is typically 20 to 30% too narrow, by our tests."], "structure": {"cell": {"a": 12.629, "b": 8.854, "c": 5.417, "beta": 105.39}, "sites": [["Cd", "4e", 0, 0.2101, 0.25], ["Al", "8f", 0.1226, 0.4383, 0.7388], ["Al", "8f", 0.1578, 0.0835, 0.8159], ["O", "4e", 0, 0.4712, 0.25], ["O", "8f", 0.1144, 0.0652, 0.0963], ["O", "8f", 0.1162, 0.2504, 0.648], ["O", "8f", 0.1962, 0.4461, 0.0715]], "relaxed_in": "r²SCAN", "starting_structure": "a calculated one from the Materials Project"}, "values": {"mean_charges_e": {"Cd": 1.37, "Al": 2.57, "O": -1.66}, "charges_of_unlike_sites_e": {"O1": -1.65, "O2": -1.63, "O3": -1.64, "O4": -1.73}, "mean_basin_volumes_Å3": {"Cd": 15.5, "Al": 3.5, "O": 16.6}}, "ground_state": {"method": "r²SCAN", "program": "our DFT code", "energy_above_hull_meV_per_atom": 20, "magnetic_order": "none"}, "run_times": {"this_property": ["Our DFT code, r²SCAN single point with Bader charges (24 atoms, 147 k-points): 11 s on 16 vCPUs (AMD EPYC)."]}}